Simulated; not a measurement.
{"formula": "K2SrP2O6", "space_group": "C2/m", "property": "Bader charges", "method": {"name": "r²SCAN, with Bader's analysis of the density", "program": "our DFT code", "known_error": "In our tests on over 100 crystals, our DFT code's and VASP's mean charges of an element differed by 0.01 e in the median, and by about 0.3 e at most, in perchlorates, where our DFT code's match a calculation with all the electrons."}, "notes": ["A Bader charge is not an oxidation state: in a salt it's usually smaller, and in an alloy it also counts how the atoms share the space.", "Our own script averages the atoms' charges, and gives any maximum of the density on a bond between two like atoms of a non-metal or metalloid to those atoms.", "The remaining notes are on the crystal's structure and ground state.", "The gap in r²SCAN is typically 20 to 30% too narrow, by our tests."], "values": {"mean_charges_e": {"K": 0.87, "Sr": 1.69, "P": 3.03, "O": -1.58}, "mean_basin_volumes_Å3": {"K": 19.5, "Sr": 17.0, "P": 5.5, "O": 17.9}}, "structure": {"cell": {"a": 10.23, "b": 5.882, "c": 6.93, "beta": 123.21}, "sites": [["K", "4i", 0.2109, 0, 0.6921], ["Sr", "2a", 0, 0, 0], ["P", "4i", 0.464, 0, 0.3198], ["O", "4i", 0.2853, 0, 0.1703], ["O", "8j", 0.0337, 0.2836, 0.2871]], "relaxed_in": "r²SCAN", "starting_structure": "a calculated one from the Alexandria database"}, "ground_state": {"method": "r²SCAN", "program": "our DFT code", "energy_above_hull_meV_per_atom": 21, "magnetic_order": "none"}, "run_times": {"this_property": ["Our DFT code, r²SCAN single point with Bader charges (11 atoms, 240 k-points): 30 s on 4 vCPUs (Intel Xeon)."]}}